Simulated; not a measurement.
{"formula": "Ba2LaSbO6", "space_group": "Fm-3m", "property": "effective masses", "method": {"name": "r²SCAN without spin–orbit coupling or phonons, as the bare bands' conductivity masses, averaged over each edge's carriers at 300 K", "program": "The DFT code and BoltzTraP2 26.3.1", "known_error": "In our tests against HSE06 with spin–orbit coupling, r²SCAN's mean masses were 8% off for the electrons of 12 semiconductors and 13% off for the holes of nine, which were mostly too light."}, "notes": ["The distance to the next band is the least at one k-point, among the states within 0.1 eV of the edge.", "The remaining notes are on the crystal's structure and ground state.", "The gap in r²SCAN is typically 20 to 30% too narrow, by our tests."], "caution": "The crystal's structure or ground state is in some doubt; see the notes after the results.", "structure": {"cell": {"a": 8.667}, "sites": [["Ba", "8c", 0.25, 0.25, 0.25], ["La", "4a", 0, 0, 0], ["Sb", "4b", 0.5, 0.5, 0.5], ["O", "24e", 0.2705, 0, 0]], "relaxed_in": "r²SCAN", "starting_structure": "a calculated one from the Open Quantum Materials Database"}, "values": {"electron_mass_mₑ": 0.58, "electron_density_of_states_mass_mₑ": 1.0, "effective_density_of_conduction_states_at_300_K_per_cm3": 2.7e+19, "conduction_bottom_at": "Γ", "distance_to_the_next_conduction_band_eV": 0.0, "hole_mass_mₑ": 2.5, "hole_density_of_states_mass_mₑ": 8.4, "effective_density_of_valence_states_at_300_K_per_cm3": 6.1e+20, "valence_top_at": "Γ", "distance_to_the_next_valence_band_eV": 0.0}, "ground_state": {"method": "r²SCAN", "program": "dft", "energy_above_hull_meV_per_atom": 9, "magnetic_order": "none"}, "notes_on_the_results": {"notes": ["Two bands meet at the conduction bottom, to within 5 meV.", "Three bands meet at the valence top, to within 5 meV.", "The remaining notes are on the crystal's structure and ground state.", "The crystal lies 9 meV per atom above another structure of this formula, one from the Materials Project in space group R-3."]}, "run_times": {"this_property": ["r²SCAN single point with band energies, 2 runs (10 atoms, 4×4×4 k-mesh): 7 s (bands at 20 k-points) and 13 s (bands at 107 k-points) on 4 vCPUs (AMD EPYC).", "r²SCAN single point with band energies, 3 runs (10 atoms, 4×4×4 k-mesh): from 5 s (bands at 147 k-points) to 10 s (bands at 320 k-points) on 16 vCPUs (AMD EPYC), summing to 22 s.", "BoltzTraP2, band interpolation and Boltzmann transport (10 atoms, 7 bands, 250 irreducible k-points): 5 s on 4 vCPUs (AMD EPYC).", "Together these used 7.5 vCPU-minutes."]}}